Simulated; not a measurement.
{"formula": "FeSO4", "space_group": "Pnma", "property": "magnetic ordering temperature, exchange couplings and magnons", "method": {"name": "r²SCAN+U (U = 2.5 eV on Fe) fit to collinear orders' energies, with a classical Monte Carlo", "program": "The DFT code and UppASD 6.0.2", "known_error": "On oxides and fluorides with a U it was mostly too low, and came within a quarter of the measured ordering temperature for 7 of 9 in our first test but only 1 of 11 in a second, where it gave 0.1 to 2 times the measured one, and it was far too high for a ferromagnetic iodide."}, "notes": ["These values belong to the calculated collinear order, which may well not be the real one, and another order would have others.", "The couplings are from the energies of collinear orders, with the relaxed crystal held. 15 runs were made, in cells of up to 48 atoms. The k-meshes have 16 to 36 points.", "The model leaves out anisotropy, which can hold a collinear order against a small gain.", "The Curie–Weiss temperature is much rougher than an ordering temperature, and can have the wrong sign where couplings compete.", "A coupling's neighbours are the number of such pairs that an atom of its first site has, on average.", "With the same couplings, quantum spins S would have mean-field and Curie–Weiss temperatures (S + 1)/S times as large as these classical ones.", "With a U the couplings and magnons may still be too strong. Classical spins order too low, which can hide that in the temperature.", "The remaining notes are on the crystal's structure and ground state.", "In our tests on oxides, the gap in r²SCAN with a U missed measured ones by 0.5 eV on average, and was about as often too wide as too narrow.", "r²SCAN+U can choose the wrong magnetic order, or give one to a crystal that really has none."], "caution": "Some of these results are doubtful; see the notes after them.", "values": {"neel_temperature_K": null, "mean_field_temperature_K": null, "curie_weiss_temperature_K": -16, "model_keeps_the_order": false, "magnon_bandwidth_meV": null, "mean_spins_with_what_they_induce_μB": {"Fe": 4.0}, "chief_couplings": [{"pair": "Fe–Fe", "distance_Å": 3.4, "neighbours": 2, "spins": "opposed", "J_meV": 0.84}, {"pair": "Fe–Fe", "distance_Å": 4.81, "neighbours": 2, "spins": "parallel", "J_meV": 0.07}, {"pair": "Fe–Fe", "distance_Å": 4.99, "neighbours": 4, "spins": "parallel", "J_meV": -0.06}, {"pair": "Fe–Fe", "distance_Å": 5.89, "neighbours": 4, "spins": "opposed", "J_meV": -0.63}, {"pair": "Fe–Fe", "distance_Å": 6.04, "neighbours": 4, "spins": "opposed", "J_meV": -0.8}, {"pair": "Fe–Fe", "distance_Å": 6.04, "neighbours": 4, "spins": "opposed", "J_meV": -0.02}]}, "measured": ["Measured on FeSO4 (orthorhombic, Cmcm): Curie-Weiss temperature -30.5 K.", "Measured on FeSO4 (phase not stated): Curie-Weiss temperature -30.5 K.", "Measured on FeSO4 (phase not stated): Curie-Weiss temperature -31 K (magnetic susceptibility)."], "structure": {"cell": {"a": 8.752, "b": 6.8, "c": 4.808}, "sites": [["Fe", "4a", 0, 0, 0], ["S", "4c", 0.1777, 0.25, 0.4769], ["O", "4c", 0.1217, 0.25, 0.7682], ["O", "4c", 0.3488, 0.25, 0.4685], ["O", "8d", 0.1255, 0.0701, 0.3377]], "relaxed_in": "r²SCAN+U (U = 2.5 eV on Fe)", "starting_structure": "a measured one from the Crystallography Open Database"}, "ground_state": {"method": "r²SCAN+U", "program": "dft", "energy_above_hull_meV_per_atom": 0, "magnetic_order": "antiferromagnetic"}, "notes_on_the_results": {"notes": ["They are fitted to E = −Σ J e·e over pairs of unit vectors, so a positive J favours parallel spins. There are 7 couplings, out to 6.8 Å, which take in those of longer bonds. Of the couplings, 1 is too small to tell from none, and taken as none. The fit misses the energies by 0.01 meV per spin, where those energies span 4.2 meV per spin.", "All of one atom's couplings add up to: Fe +4.05 meV. In such a sum each counts as positive where it favours this order. In the model, parallel spins lie 4.1 meV per spin above this order, with the structure held.", "Cooled in UppASD, the model ends in a spiral or canted state, 0.33 meV per spin below this order. That gain is 14.1% of the cooled state's energy. In that state the Fe–Fe pairs at 3.40 Å that are opposed in this order have a mean cosine of +1.00, and the Fe–Fe pairs at 6.04 Å that are opposed in this order have a mean cosine of −0.38.", "In a classical Monte Carlo (UppASD) the cooled state orders at 11 K, against 18 K in mean field. Since that state isn't the collinear order that was calculated, neither of its temperatures is given as a value."]}, "run_times": {"this_property": ["r²SCAN+U single point, 4 runs (24 atoms, 36 k-points, spin-polarised): 20 to 26 s each on 4 vCPUs (AMD EPYC), summing to 91 s.", "r²SCAN+U single point, 11 runs (48 atoms, 16 k-points, spin-polarised): 12 to 22 s each on 16 vCPUs (AMD EPYC), summing to 3.1 min.", "UppASD, classical Heisenberg Monte Carlo temperature scan with the model's ground state (4 spins and 40 couplings per cell, supercells of some thousands of spins): 29 s on 16 vCPUs (AMD EPYC).", "Together these used 63 vCPU-minutes."]}}